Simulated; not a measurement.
{"material": "amorphous Ga₀.₇Hf₀.₃O₁.₂N₀.₃ on GaN", "family": "amorphous insulators on GaN and silicon carbide", "design": {"channel": "GaN", "host": "Ga", "guest": "Hf", "share": 0.3, "nitrogen": 0.2}, "what": "band alignment of amorphous Ga₀.₇Hf₀.₃O₁.₂N₀.₃ on GaN(0001)", "method": "The line-up is the mean of 10 stacks in r²SCAN, and the insulator's edges are the median of 6 vibrating cells in dielectric-dependent PBE0. All were quenched with the learned potential PET-MAD. The channel's edges are HSE06's, with spin–orbit coupling. The code is our DFT code, but for the channel's lattice and spin–orbit shift and the permittivity, which are VASP's. The interfaces are abrupt, with no interlayer. A stack has a gap if r²SCAN gives it over 0.3 eV at its one k-point. The others are averaged in, and the barriers are unsound if they are the majority. The optical permittivity is from r²SCAN in VASP.", "check_against_measurements": {"summary": "Barriers for holes were compared with 18 photoemission values from three groups, mostly of simple oxides on GaN. A change of insulator within one group's values was 0.63 eV off, against 1.03 eV for predicting no change, but among the metal oxides alone it was hardly better than predicting no change. Barriers for electrons failed the same check (1.6 eV off, no better than no change), and oxynitrides, the interface's own dipole and the other properties are unchecked.", "properties": {"barrier for holes": {"bar": "missed, with an error in a change of 0.63 eV, where 0.5 was allowed and predicting no change gives 1.03", "least_change_taken_as_resolved": "0.65 eV"}}, "failed": {"barrier for electrons": "an error in a change of 1.63 eV, against a bar of 0.50 and 1.60 for predicting no change"}}, "known_limit": "Against 12 measured cases on GaN and SiC, ten of this method's conduction edges were within about 0.8 eV, as often high as low. MgO's was about 3 eV too low, and that of an oxide of Al and Ti 1.5 eV too high. So a change in the barrier for electrons between insulators was no better than predicting none.", "caveats": ["By our own rule, a cell is partly crystallised if its cations' strongest Bragg peak is over half a perfect crystal's. Glassy ones have 0.15 to 0.4 of it, and some lie between.", "The hybrid's gaps of these glasses can miss those of real films by about 2 eV either way. Silica's is 9.9 eV against a measured 8.9 (Afanas'ev and Stesmans, 2000), and MgO's barriers on GaN are 2.3 eV for holes and 0.1 for electrons, against a measured 1.2 and 2.8 (Supardan and colleagues, 2019)."], "against_photoemission": "This very pair wasn't compared. In the check's Ga₂O₃ on GaN, the insulator's conduction edge over the channel's valence edge is 0.38 eV below one group's measured value, and the barrier for holes is within 0.1 eV of one group's measured value. Nitrogen moves the valence edge, and this design may miss by another amount.", "percent_of_stacks_with_a_gap": 100.0, "channel_gap_ev": 3.154, "values": {"electron_barrier_ev": 0.63, "hole_barrier_ev": 0.527, "insulator_gap_ev": 4.311, "density_g_cm3": 6.574, "optical_permittivity": 4.065}, "standard_errors_of_sampling": {"electron_barrier_ev": 0.059, "hole_barrier_ev": 0.098, "insulator_gap_ev": 0.096, "density_g_cm3": 0.107, "optical_permittivity": 0.077}, "partly_crystallised_but_counted_with_the_rest": {"stacks": "0 of 10", "cells_of_the_glass": "0 of 6"}, "definitions": "The barrier for holes is the channel's valence edge less the insulator's, and that for electrons is the insulator's conduction edge less the channel's. By our own rule, the glass's valence edge passes over one filled level for every 20 anions, which in oxides usually puts it 0.2 to 0.7 eV under the highest, and with nitrogen can put it further. Its conduction edge passes over up to as many empty levels that are spread over fewer than ten atoms.", "run_times": ["r²SCAN and HSE06 on the channel's crystal in our DFT code (4 atoms): 11 s on 16 vCPUs (Intel Xeon).", "melt, quench and vibrations of the glass with PET-MAD, 6 runs (115 atoms): 919 to 2,031 s each on 4 vCPUs (AMD EPYC, Intel Xeon).", "r²SCAN relaxation of the glass in our DFT code, 6 runs (115 atoms): 330 to 796 s each on 16 vCPUs (Intel Xeon).", "levels of the glass in our DFT code, once with HSE06 and twice with dielectric-dependent PBE0, 6 runs (115 atoms): 589 to 948 s each on 16 vCPUs (Intel Xeon).", "melt and quench of the insulator on the channel with PET-MAD, 10 runs (301 atoms): 1,231 to 2,508 s each on 16 vCPUs (AMD EPYC).", "r²SCAN relaxation of the stack in our DFT code, 10 runs (391 atoms): 452 to 1,225 s each on 16 vCPUs (AMD EPYC, Intel Xeon)."]}